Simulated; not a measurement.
{"formula": "LaNiZn2Al", "space_group": "Imm2", "property": "plasma frequency and Fermi velocity", "method": {"name": "r²SCAN", "program": "The DFT code and BoltzTraP2 26.3.1", "known_error": "In our tests on 28 metals, its plasma frequencies missed the measured ones by 13% in the median and were mostly too high, most of all in the magnets Fe and FeSn, at 1.7 and 2.6 times the measured."}, "notes": ["BoltzTraP2 interpolated the bands from 363 irreducible k-points. The sums over the Fermi surface are at 300 K, without spin–orbit coupling. The plasma frequency is Drude's, unscreened. All electrons are taken to have one mean free path λ, which isn't calculated. Correlations that make electrons heavier are left out."], "values": {"plasma_frequency_eV": 5.02, "rms_fermi_velocity_1e5_m_per_s": 4.92, "resistivity_times_mean_free_path_1e-16_ohm_m2": 10.2, "lowest_plasma_frequency_eV": 3.96, "highest_plasma_frequency_eV": 5.95, "resistivity_times_mean_free_path_along_best_axis_1e-16_ohm_m2": 7.46, "resistivity_times_mean_free_path_along_worst_axis_1e-16_ohm_m2": 16.7}, "structure": {"cell": {"a": 4.057, "b": 4.236, "c": 10.779}, "sites": [["La", "2a", 0, 0, 0], ["Ni", "2a", 0, 0, 0.3838], ["Zn", "2a", 0, 0, 0.6127], ["Zn", "2b", 0, 0.5, 0.2609], ["Al", "2b", 0, 0.5, 0.7595]], "relaxed_in": "r²SCAN", "starting_structure": "a calculated one from the Alexandria database"}, "ground_state": {"method": "r²SCAN", "program": "dft", "energy_above_hull_meV_per_atom": 112, "magnetic_order": "none"}, "notes_on_the_results": {"notes": ["The plasma frequency is 5.95 eV along a, 4.94 along b and 3.96 along c, with a root mean square of 5.02. On their own k-mesh, these sums have 0.74 states per eV and atom at the Fermi level.", "The resistivity times λ is 7.46 × 10⁻¹⁶ Ω m² along a, 10.0 along b and 16.7 along c, with a harmonic mean of 10.2."]}, "run_times": {"this_property": ["r²SCAN single point with band energies, 3 runs (5 atoms, 480 k-points): from 19 s (bands at 152 k-points) to 40 s (bands at 320 k-points) on 4 vCPUs (Intel Xeon), summing to 84 s.", "BoltzTraP2, band interpolation and Boltzmann transport, 2 runs (5 atoms, 5 bands): 7 s (363 irreducible k-points) and 8 s (152 irreducible k-points) on 4 vCPUs (AMD EPYC).", "Together these used 6.6 vCPU-minutes."]}}